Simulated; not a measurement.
{"formula": "PrPd3S4", "space_group": "Pm-3n", "property": "Bader charges", "method": {"name": "r²SCAN, with Bader's analysis of the density", "program": "our DFT code", "known_error": "In our tests on ten compounds of lanthanides with 4f in the core, our DFT code's charge on the lanthanide was 0.03 to 0.08 e higher than VASP's, and no other element's differed by more."}, "notes": ["A Bader charge is not an oxidation state: in a salt it's usually smaller, and in an alloy it also counts how the atoms share the space.", "Our own script averages the atoms' charges, and gives any maximum of the density on a bond between two like atoms of a non-metal or metalloid to those atoms.", "Electrons between the atoms, as in an electride, count as an atom's unless the density has a maximum there.", "The remaining notes are on the crystal's structure and ground state.", "Pr is calculated as trivalent, with its 4f electrons held in the core, so their moment and levels are left out. Its PAW file is pslibrary's, regenerated with an added f projector that was set by agreement with VASP."], "structure": {"cell": {"a": 6.753}, "sites": [["Pr", "2a", 0, 0, 0], ["Pd", "6c", 0.25, 0, 0.5], ["S", "8e", 0.25, 0.25, 0.25]], "relaxed_in": "r²SCAN", "starting_structure": "a calculated one from the Materials Project"}, "values": {"mean_charges_e": {"Pr": 2.0, "Pd": 0.3, "S": -0.73}, "mean_basin_volumes_Å3": {"Pr": 18.2, "Pd": 18.6, "S": 20.0}}, "ground_state": {"method": "r²SCAN", "program": "our DFT code", "energy_above_hull_meV_per_atom": 0, "magnetic_order_without_4f_moments": "none"}, "run_times": {"this_property": ["Our DFT code, r²SCAN single point with Bader charges (16 atoms, 500 k-points): 46 s on 4 vCPUs (AMD EPYC)."]}}